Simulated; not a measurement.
{"formula": "Co", "space_group": "P6_3/mmc", "property": "lattice thermal conductivity", "of": {"temperature_K": 600}, "method": {"name": "the phonons' Boltzmann equation with three-phonon, four-phonon and isotope scattering but none by electrons or spins, and wave-like tunnelling between branches, on forces from r²SCAN", "program": "The DFT code, phono3py 4.13 and FourPhonon 1.3, with our own scripts for the force constants", "known_error": "In our test on six metals, against the lattice's part in published calculations that have the electrons' scattering, three came within 15% and three were about 2 to 4 times too high, and four carbides and nitrides that we checked for their high values were 4 to 9 times too high."}, "notes": ["The conductivity is a mean over directions, for the perfect lattice as it is at 0 K, whether or not that survives to this temperature.", "The force constants were fitted to the forces in 76 randomly displaced supercells.", "The forces are those of its ferromagnetic order at 0 K. Heat that the spins carry is left out, and so is their scattering of phonons.", "In r²SCAN the crystal has no gap, or one of under 0.1 eV. Heat that electrons carry, which is most of a good metal's, is left out, and so is their scattering of phonons. In our test, InAs, InSb and black phosphorus, whose calculated gaps are under 0.1 eV, came within 13% of their measured conductivities. Cu, TiC and θ-TaN came within 15% of the lattice's part in published calculations that have that scattering, but W was 4 times as high. Al was about 2 to 3.5 times as high as published even without it.", "The strongest bonds set the cubic forces' share, which says little of a loosely held atom.", "The carriers' medians are weighted by the heat that each mode carries, and that of the free path needn't be the product of the other two. These medians follow whichever modes still carry the heat, so more scattering can raise them.", "Branches are counted from the lowest at each wavevector.", "The phonons' mesh has 9,375 wavevectors, and a listed mode's share of the heat is that of all its equivalent wavevectors together. The modes nearest Γ also stand for the longer waves that the mesh misses, so their shares, and those of the lowest frequencies, depend on the mesh. The four-phonon rates are sampled at random, so the lifetime and share of a mode that is scattered mostly that way can be far off.", "Tunnelling between branches is in the conductivity, and is left out of the shares of the heat and of the medians. Tunnelling isn't calculated again for any figure in grains, with one isotope or without four-phonon scattering.", "The grains' walls are taken to scatter every phonon.", "The heat capacity and the diffusivity too are the vibrations' alone.", "The supercells' electrons are smeared by 0.2 eV, which weakens any anomaly that comes from the Fermi surface.", "Wavevectors q are in the reciprocal axes of the conventional cell.", "The remaining notes are on the crystal's structure and ground state.", "A real form can lie above another if it is made at high pressure or temperature. DFT can also misrank two forms, as r²SCAN puts rutile above anatase, and hcp Co above bcc.", "r²SCAN can give a metal moments that are too large, or that the real one lacks, and can choose the wrong order."], "structure": {"cell": {"a": 2.471, "c": 4.018}, "sites": [["Co", "2c", "1/3", "2/3", 0.25]], "relaxed_in": "r²SCAN", "starting_structure": "a measured one from the Crystallography Open Database"}, "values": {"conductivity_W_per_m_K": 9.0, "conductivity_by_axis_W_per_m_K": {"a": 9.5, "b": 9.5, "c": 7.9}, "isotopically_pure_conductivity_W_per_m_K": 9.0, "conductivity_in_100_nm_grains_W_per_m_K": 8.0, "lattice_thermal_diffusivity_mm2_per_s": 2.3, "isochoric_heat_capacity_MJ_per_m3_K": 3.82, "heat_carriers": {"median_free_path_nm": 4.6, "median_speed_km_per_s": 2.7, "median_lifetime_ps": 1.6, "percent_of_heat_capacity_that_carries_half_the_heat": 12}, "frequency_below_which_heat_is_carried_cm-1": {"50%": 155, "90%": 219}, "percent_of_heat_by_frequency_cm-1": {"0 to 25": 3, "25 to 50": 10, "50 to 75": 6, "75 to 100": 7, "100 to 125": 8, "125 to 150": 13, "150 to 175": 18, "175 to 200": 16, "200 to 225": 11, "225 to 250": 5, "over 250": 3}, "percent_of_heat_by_branch": {"1": 20, "2": 24, "3": 24, "4": 17, "5": 12, "6": 3}, "modes_that_carry_the_most_heat": [{"branch": 3, "at": "q = (1/25, 0, 0)", "equivalent_wavevectors": 6, "frequency_cm-1": 38, "speed_km_per_s": 6.1, "lifetime_ps": 34, "percent_of_heat": 3.3}, {"branch": 3, "at": "q = (1/25, 0, 1/15)", "equivalent_wavevectors": 12, "frequency_cm-1": 50, "speed_km_per_s": 5.9, "lifetime_ps": 10, "percent_of_heat": 1.6}, {"branch": 2, "at": "q = (1/25, 0, 1/15)", "equivalent_wavevectors": 12, "frequency_cm-1": 30, "speed_km_per_s": 3.5, "lifetime_ps": 20, "percent_of_heat": 1.1}, {"branch": 1, "at": "q = (1/25, 0, 1/15)", "equivalent_wavevectors": 12, "frequency_cm-1": 24, "speed_km_per_s": 3.0, "lifetime_ps": 23, "percent_of_heat": 0.9}, {"branch": 3, "at": "q = (0, 0, 1/15)", "equivalent_wavevectors": 2, "frequency_cm-1": 36, "speed_km_per_s": 6.4, "lifetime_ps": 21, "percent_of_heat": 0.7}, {"branch": 1, "at": "q = (1/25, 0, 0)", "equivalent_wavevectors": 6, "frequency_cm-1": 17, "speed_km_per_s": 2.8, "lifetime_ps": 35, "percent_of_heat": 0.7}, {"branch": 3, "at": "q = (1/25, 1/25, 1/15)", "equivalent_wavevectors": 12, "frequency_cm-1": 72, "speed_km_per_s": 5.7, "lifetime_ps": 5.5, "percent_of_heat": 0.7}, {"branch": 2, "at": "q = (1/25, 0, 0)", "equivalent_wavevectors": 6, "frequency_cm-1": 19, "speed_km_per_s": 3.1, "lifetime_ps": 24, "percent_of_heat": 0.6}], "heat_capacity_weighted_anharmonic_linewidth_percent_of_frequency": 3.0, "that_linewidth_without_four_phonon_scattering_percent": 1.8, "cubic_forces_at_classical_thermal_displacements_percent_of_harmonic": 24, "four_phonon_percent_of_heat_carrying_phonons_scattering": 39, "tunnelling_percent_of_conductivity": 2}, "ground_state": {"method": "r²SCAN", "program": "dft", "energy_above_hull_meV_per_atom": 34, "magnetic_order": "ferromagnetic"}, "notes_on_the_results": {"notes": ["The conductivity would be 131% higher without four-phonon scattering, and 11% lower in the relaxation-time approximation. The rise without four-phonon scattering is more than those collisions' share suggests, partly since it rests on modes with little other scattering, which are sampled coarsely.", "Our own correction for the longest sound waves, which phono3py's mesh samples poorly, gives 4% of the conductivity.", "The fitted force constants give no imaginary phonon.", "Its harmonic spectrum, by frozen waves, has a mode of 279i cm⁻¹ at Γ, so the crystal may distort at 0 K, and all of this is for the undistorted structure. r²SCAN can invent an imaginary mode in a magnetic metal: in our test it gave a stable ferromagnet (hcp Co) a large one, in two programs. In those waves only one wavevector has an imaginary mode, as in that test, so it may well be invented.", "The remaining notes are on the crystal's structure and ground state.", "The crystal lies 34 meV per atom above another structure of this formula, one from the Materials Project in space group Im-3m."]}, "run_times": {"this_property": ["Drawing of randomly displaced supercells: 1 s on 4 vCPUs (AMD EPYC).", "r²SCAN single point, 80 runs (spin-polarised): from 75 s (18 atoms, 96 k-points) to 27 min (30 atoms, 150 k-points) on 16 vCPUs, summing to 5.1 h.", "phono3py and FourPhonon, phonon Boltzmann transport with three-phonon scattering and randomly sampled four-phonon processes, after a fit of force constants to given forces (2 atoms, 9,375 three-phonon q-points): 4.8 min on 16 vCPUs (AMD EPYC).", "Together these used 83 vCPU-hours."]}}